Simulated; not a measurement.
{"formula": "KLaSiS4", "space_group": "P2_1/m", "property": "quasiparticle band gap", "method": {"name": "G₀W₀ from r²SCAN, without phonons or spin–orbit coupling, but for the values that name the coupling", "program": "dft", "known_error": "In our tests on 44 semiconductors without heavy atoms, none an oxide, G₀W₀ from r²SCAN missed the measured band gap by 0.15 eV on average, and was more often too wide."}, "notes": ["r²SCAN puts the empty f levels of La among the d levels and mixes the two, which GW on fixed orbitals can't undo. Where those states form the conduction bottom, the gap can come out too wide. In our tests on eleven such crystals, a start from HSE06 gave from 0.7 eV less to 0.5 more than one from r²SCAN, and 0.2 less in the median, where in other wide gaps it gives 0.2 to 0.5 more.", "For the gap with spin–orbit coupling, each band edge is moved as the coupling moves it in r²SCAN.", "Excitons absorb light below this gap: by some tens of meV in a covalent semiconductor, by up to several tenths of an eV in an oxide, and by 1 to 4 eV where molecular ions or separate groups, such as NO₂⁻ or VO₄³⁻, hold them.", "The DFT code gives the quasiparticle levels, and our own scripts extrapolate them in plane waves and k-points and interpolate them onto a denser mesh of k-points.", "Coordinates of k are in the reciprocal axes of the conventional cell."], "caution": "Some of these results are doubtful; see the notes after them.", "values": {"band_gap_eV": 4.31, "gap_type": "indirect, but nearly direct", "valence_top_at": "Γ", "conduction_bottom_at": "zone-boundary point k = (0.5, 0, 0)", "least_direct_gap_eV": 4.36, "least_direct_gap_at": "zone-boundary point k = (0.5, 0, 0)", "numerical_error_eV": 0.11, "quasiparticle_weight_at_valence_top": 0.78, "quasiparticle_weight_at_conduction_bottom": 0.8, "gap_between_the_same_states_in_r²SCAN_eV": 3.0, "gap_between_the_same_states_with_bare_exchange_eV": 10.1, "band_gap_with_spin_orbit_eV": 4.31, "least_direct_gap_with_spin_orbit_eV": 4.36}, "structure": {"cell": {"a": 6.564, "b": 6.571, "c": 8.604, "beta": 107.51}, "sites": [["K", "2e", 0.2218, 0.25, 0.4326], ["La", "2e", 0.267, 0.25, 0.9476], ["Si", "2e", 0.7103, 0.25, 0.8092], ["S", "2e", 0.8898, 0.25, 0.0619], ["S", "2e", 0.906, 0.25, 0.6564], ["S", "4f", 0.5002, 0.0024, 0.2317]], "relaxed_in": "r²SCAN+rVV10", "starting_structure": "a calculated one from the Materials Project"}, "ground_state": {"method": "r²SCAN+rVV10", "program": "dft", "energy_above_hull_meV_per_atom": 0, "band_gap_eV": 2.97, "magnetic_order": "none"}, "notes_on_the_results": {"notes": ["Those differ slightly, which adds to the error of any difference between the runs, and can by itself fail a check.", "G₀W₀ starts from r²SCAN without rVV10, whose gap on this structure is 3.00 eV.", "Other k-points, in another valley or along a flat band, lie so near an edge in energy that whether the gap is direct is too close to tell. Taken at face value, the valence band is 0.02 eV lower at the zone-boundary point k = (0, 0, 0.5) than at Γ.", "On 16 k-points, with the screening and the empty bands cut off at 100 eV, G₀W₀'s gap is an unconverged 4.15 eV. Extrapolating the mesh, from 6 and 16 points, changes that by +0.02 eV. Extrapolating the basis, by runs with harder PAW files and cutoffs of up to 260 eV on a coarser mesh, and by a remainder that is fitted to higher cutoffs in small cells, changes it by +0.15 eV. The numerical error is about ±0.11 eV, mostly from carrying the basis's effect from the coarser mesh to the edge states.", "Spin–orbit coupling changes r²SCAN's gap by under 0.02 eV."]}, "run_times": {"this_property": ["G₀W₀@r²SCAN quasiparticle energies with their ground state, 2 runs (14 atoms, 852 bands, 100 eV screening cutoff): 9 s (2 k-points) and 52 s (6 k-points) on 4 vCPUs.", "G₀W₀@r²SCAN quasiparticle energies with their ground state (14 atoms, 16 k-points, 852 bands, 100 eV screening cutoff): 45 s on 16 vCPUs (AMD EPYC).", "G₀W₀@r²SCAN quasiparticle energies with their ground state, 2 runs (14 atoms, 2 k-points): 85 s (913 bands, 105 eV screening cutoff) and 16 min (1,752 bands, 165 eV screening cutoff) on 4 vCPUs (AMD EPYC).", "G₀W₀@r²SCAN quasiparticle energies with their ground state (14 atoms, 2 k-points, 3,418 bands, 260 eV screening cutoff): 16 min on 16 vCPUs (AMD EPYC).", "r²SCAN+rVV10 single point with band energies, 2 runs (14 atoms, 24 k-points): 9 s (bands at 3 k-points) and 12 s (bands at 2 k-points) on 4 vCPUs.", "r²SCAN single point (14 atoms, 24 k-points): 7 s on 4 vCPUs (AMD EPYC).", "r²SCAN single point (14 atoms, 120 k-points): 8 s on 16 vCPUs (AMD EPYC).", "r²SCAN single point with band energies (14 atoms, 24 k-points, bands at 76 k-points): 9 s on 16 vCPUs (AMD EPYC).", "r²SCAN single point with band energies (14 atoms, 24 k-points, bands at 21 k-points): 11 s on 4 vCPUs (AMD EPYC).", "r²SCAN+SOC single point with band energies (14 atoms, 24 k-points, with a search for the band edges over many further k-points): 17 s on 16 vCPUs (AMD EPYC).", "r²SCAN single point with band energies (14 atoms, 24 k-points, bands at 2 k-points): 5 s on 4 vCPUs (AMD EPYC).", "Together these used 5.8 vCPU-hours."]}}